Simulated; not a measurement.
{"formula": "KIn3Br4", "space_group": "P2/c", "property": "relaxed structure and formation energy", "method": {"name": "r²SCAN+rVV10", "program": "dft"}, "notes": ["A learned potential took the relaxation's first steps, and DFT finished it. No distortion of lower symmetry was looked for, except any that an order of spins or orbitals brings, so the crystal may be unstable against one.", "The hull is built from a list of measured and predicted phases of these elements, in the same method. Most of those were relaxed by a learned potential and then loosely by DFT, which in a few left the potential's cell as it was.", "A label such as In1 counts that element's sites, in the structure's order.", "The formation energy is relative to bcc K, fcc In and solid Br₂.", "Our list of phases has no other structure of this formula, so none was compared.", "The gap of a halide in r²SCAN+rVV10 is typically 25 to 35% too narrow, by our tests."], "caution": "Some of these results are doubtful; see the notes after them.", "structure": {"cell": {"a": 8.297, "b": 8.273, "c": 7.944, "beta": 102.81}, "sites": [["K", "2e", 0, 0.1173, 0.25], ["In", "2e", 0, 0.6679, 0.25], ["In", "2f", 0.5, 0.3848, 0.25], ["In", "2f", 0.5, 0.8239, 0.25], ["Br", "4g", 0.2919, 0.0784, 0.045], ["Br", "4g", 0.2044, 0.4175, 0.4532]], "relaxed_in": "r²SCAN+rVV10", "before_relaxation": {"source": "a calculated one from the Alexandria database", "space_group": "P2/c", "cell": {"a": 8.191, "b": 9.457, "c": 8.185, "beta": 109.46}, "sites": [["K", "2e", 0, 0.1266, 0.25], ["In", "2e", 0, 0.6262, 0.25], ["In", "2f", 0.5, 0.3736, 0.25], ["In", "2f", 0.5, 0.8748, 0.25], ["Br", "4g", 0.2482, 0.1225, 0.0003], ["Br", "4g", 0.2482, 0.3754, 0.4985]]}}, "values": {"formation_energy_eV_per_atom": -1.011, "energy_above_hull_meV_per_atom": 40, "cohesive_energy_eV_per_atom": 2.86, "band_gap_eV": 1.82, "gap_is_direct": true, "least_direct_gap_eV": 1.82, "density_g_per_cm3": 4.39, "volume_Å3_per_atom": 33.23, "magnetic_order": "none", "dimensions_of_bonding": 3, "is_polar": false, "nearest_neighbours_Å": {"In–Br": 2.93, "K–Br": 3.22}, "neighbours": {"K": "6 Br (2 at 3.22, 2 at 3.23 and 2 at 3.39 Å) and 1 In at 3.72 Å", "In1": "6 Br (2 at 2.93, 2 at 3.27 and 2 at 3.64 Å) and 1 K at 3.72 Å", "In2": "6 Br (2 at 3.23, 2 at 3.29 and 2 at 3.42 Å) and 1 In at 3.63 Å", "In3": "6 Br (2 at 2.97, 2 at 3.30 and 2 at 3.61 Å) and 1 In at 3.63 Å", "Br1": "3 In (1 at 2.97, 1 at 3.29 and 1 at 3.30 Å) and 2 K at 3.22 and 3.39 Å", "Br2": "4 In at 2.93 to 3.42 Å and 1 K at 3.23 Å"}, "lowest_mixture_of_other_formulas": [{"formula": "InBr", "space_group": "Cmcm", "share_of_atoms": 0.75, "formation_energy_eV_per_atom": -0.741, "structure_is_from": "the Materials Project"}, {"formula": "KBr", "space_group": "Fm-3m", "share_of_atoms": 0.25, "formation_energy_eV_per_atom": -1.979, "structure_is_from": "the Materials Project"}], "energy_above_that_mixture_meV_per_atom": 40}, "notes_on_the_results": {"notes": ["The crystal's relaxation moved far from the starting structure.", "Through its 6 Br, In1 shares edges with 8 In, and corners with 6 In (In–Br–In 156 to 170°). Through its 6 Br, In2 shares edges with 10 In, and corners with 2 In (In–Br–In 156°). Through its 6 Br, In3 shares edges with 8 In, and corners with 4 In (In–Br–In 169 to 170°). That count leaves out K.", "No moments survive from a start with parallel spins.", "The band gap is direct, at Γ."], "on_the_method": {"known_error": "On compounds with a large volume per atom in our tests, it missed measured formation enthalpies by 0.06 eV per atom and volumes by 1.7% on average. Its competing phases and elements may have used any of our builds. Put on one zero, their energies agreed within 0.13 meV per atom in nine of ten, but about one magnetic run in fifty ended in another state."}}, "run_times": {"relaxation_and_ground_state": ["The learned potential PET-MAD, first guess at the structure, which DFT may not use (16 atoms): 9 s on 4 vCPUs (AMD EPYC).", "r²SCAN+rVV10 single point (16 atoms, 16 k-points, spin-polarised): 33 s on 4 vCPUs (Intel Xeon).", "r²SCAN+rVV10 relaxation, 3 runs (16 atoms): from 14 s (90 k-points, 2 steps) to 21 s (16 k-points, 15 steps) on 16 vCPUs (Intel Xeon), summing to 53 s.", "r²SCAN+rVV10 single point with band energies (16 atoms, 3×3×3 k-mesh, bands at 54 k-points): 18 s on 16 vCPUs (Intel Xeon).", "r²SCAN+rVV10 single point with band energies (16 atoms, 3×3×3 k-mesh, bands at 5 k-points): 19 s on 4 vCPUs (Intel Xeon).", "Together these used 23 vCPU-minutes."]}}